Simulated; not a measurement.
{"formula": "KAl3(SO4)2(OH)6", "space_group": "R-3m", "property": "lattice thermal conductivity", "of": {"temperature_K": 300}, "method": {"name": "the phonons' Boltzmann equation with three-phonon, four-phonon and isotope scattering, and wave-like tunnelling between branches, on forces from r²SCAN", "program": "The DFT code, phono3py 4.13 and FourPhonon 1.3, with our own scripts for the force constants", "known_error": "Our test against measurement left out runs that failed such a check."}, "notes": ["An element's sites are numbered in the order in which the structure lists them.", "Wavevectors q are in the reciprocal axes of the conventional cell.", "The remaining notes are on the crystal's structure and ground state.", "The gap in r²SCAN is typically 20 to 30% too narrow, by our tests."], "caution": "Some of these results are doubtful; see the notes after them.", "values": {"conductivity_W_per_m_K": null}, "structure": {"cell": {"a": 6.993, "c": 17.244}, "sites": [["K", "3a", 0, 0, 0], ["Al", "9d", 0.5, 0, 0.5], ["H", "18h", 0.1372, 0.8628, 0.5537], ["S", "6c", 0, 0, 0.3035], ["O", "6c", 0, 0, 0.388], ["O", "18h", 0.1153, 0.8847, 0.726], ["O", "18h", 0.1261, 0.8739, 0.1403]], "relaxed_in": "r²SCAN", "starting_structure": "a measured one from the Crystallography Open Database"}, "ground_state": {"method": "r²SCAN", "program": "dft", "energy_above_hull_meV_per_atom": 0, "magnetic_order": "none"}, "notes_on_the_results": {"notes": ["The conductivity isn't settled, since the mesh of phonons is too coarse for it.", "The solution itself came to 5.01 W/(m K), as a mean over directions. That and the figures below may be far off, and count as no values. The force constants were fitted to the forces in 54 randomly displaced supercells, with Born charges found by perturbation theory with r²SCAN.", "By direction, the solution came to 6.12 W/(m K) in the plane of a and b, and 2.80 along c. These values by direction aren't settled, since the mesh of phonons is too coarse for them.", "The heat capacity is 2.47 MJ/(m³ K). In displacements as large as classical thermal motion's, the cubic forces are 14% of the harmonic ones. The strongest bonds set that figure, which says little of a loosely held atom. Over all the modes, most of which carry little heat, the phonons' widths are on average 4.7% of their frequencies, and would be 1.2% without four-phonon scattering. Four-phonon collisions make 14% of the scattering of those that carry the heat.", "Half of the heat is carried by phonons below 85 cm⁻¹, and nine tenths below 244, in a spectrum that reaches 3665 and whose widest gap runs from 1263 to 3619. Half is carried by free paths of over 34 nm, in modes that hold 0.69% of the heat capacity. Half is carried by phonons that are faster than 3.7 km/s, and half by those that live longer than 8.5 ps. These medians follow whichever modes still carry the heat, so more scattering can raise them.", "By frequency, in steps of 50 cm⁻¹ from zero, the shares of the heat are 14, 59, 11, 3, 3, 1, 1 and 3%, with 5% above 400. By branch, counted from the lowest at each wavevector, the first 6 carry 19, 31, 32, 0, 0 and 1%, and the other 72 together 16%.", "These are the 8 modes with the largest shares of the heat on this mesh of 225 wavevectors, each with its number of equivalent wavevectors, its frequency, speed and lifetime, and their joint share: branch 3 at q = (1/5, 0, 0), ×6, 85 cm⁻¹, 6.6 km/s, 11 ps, 9.8%; branch 2 at q = (1/5, 0, 0), ×6, 52 cm⁻¹, 4.0 km/s, 23 ps, 7.8%; branch 3 at q = (0, 1/5, 1/3), ×6, 88 cm⁻¹, 6.1 km/s, 8.8 ps, 5.5%; branch 2 at q = (1/5, 0, 1/3), ×6, 55 cm⁻¹, 3.7 km/s, 22 ps, 5.1%; branch 3 at q = (1/5, 0, 1/3), ×6, 92 cm⁻¹, 6.3 km/s, 6.9 ps, 4.6%; branch 2 at q = (0, 1/5, 1/3), ×6, 59 cm⁻¹, 4.0 km/s, 12 ps, 3.1%; branch 1 at q = (1/5, 0, 0), ×6, 44 cm⁻¹, 3.9 km/s, 9.2 ps, 2.9%; branch 3 at q = (0, 0, 1/3), ×2, 32 cm⁻¹, 4.8 km/s, 34 ps, 2.8%. The modes nearest Γ also stand for the longer waves that the mesh misses, so their shares, and those of the lowest frequencies, depend on the mesh.", "It would be 18% higher without four-phonon scattering, the same with one isotope of each element, and the same by relaxation times, which treat every collision as resisting the flow. Tunnelling between modes gives 9% of it, or 0.47 W/(m K), which is left out of the shares of the heat above. Our own correction for the longest sound waves, which phono3py's mesh samples poorly, gives 18% of the conductivity. In grains of 100 nm, whose walls scatter every phonon, it is 3.63 W/(m K), or 72% as much. That includes 0.47 W/(m K) of tunnelling, which was calculated again with the walls' scattering added to the modes' widths. Of the heat in those grains, tunnelling aside, half is carried below 88 cm⁻¹ and nine tenths below 371, and the lowest three branches carry 76%. Tunnelling isn't calculated again for the mean values without four-phonon scattering and with one isotope of each element, but is held at 0.47 W/(m K).", "By the fitted force constants, the lowest optical mode at Γ is 129 cm⁻¹, moving the atoms mostly perpendicular to c, with 79% of its kinetic energy on K and 13% on O; and the lowest mode of the waves that double the cell, at q = (1/2, 0, 1/2), is 86 cm⁻¹, moving the atoms mostly perpendicular to c, with 48% of its kinetic energy on O (25% on O2 and 20% on O3), 25% on K and 16% on Al. A mode can be low because its atoms are heavy, so these shares needn't show which atom is held most loosely.", "At 300 K its phonons are strongly damped. Heat then also shifts their frequencies, which is left out, and can change the value by a third or more. The widths and the four-phonon share may be too high, and the conductivity too low, since the crystal has stiff bonds, with phonons up to 3665 cm⁻¹, and where such bonds swing, as in a molecular ion, this method can overstate four-phonon scattering. Hydrogen's zero-point motion is large, and its effect on the force constants is left out. In our test, r²SCAN gave LiH 1.5 times its measured conductivity, and NaH 3 times a pressed pellet's.", "A separate calculation of its harmonic spectrum, by frozen waves, found no imaginary mode at its own wavevectors."]}, "run_times": {"this_property": ["Drawing of randomly displaced supercells: 3 s on 4 vCPUs (AMD EPYC).", "r²SCAN single point, 38 runs: from 5 s (130 atoms, 2 k-points) to 18 s (130 atoms, 2×2×2 k-mesh) on 16 vCPUs, summing to 6.3 min.", "r²SCAN single point, 20 runs: from 9 s (104 atoms, 2 k-points) to 19 s (78 atoms, 4 k-points) on 4 vCPUs (AMD EPYC), summing to 5.2 min.", "r²SCAN DFPT permittivity and Born charges with their ground state (26 atoms, 50 k-points, further k-points of its own for the field's response): 10 s on 16 vCPUs (AMD EPYC).", "phono3py and FourPhonon, phonon Boltzmann transport with three-phonon scattering and randomly sampled four-phonon processes, after a fit of force constants to given forces (26 atoms, 225 three-phonon q-points): 6.6 min on 16 vCPUs (AMD EPYC).", "Together these used 3.8 vCPU-hours."]}}